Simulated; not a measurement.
{"formula": "ScWCr4", "space_group": "F-43m", "property": "electric field gradients and quadrupole couplings", "method": {"name": "r²SCAN", "program": "dft", "known_error": "In our tests on 74 crystals, 83 quadrupole couplings of various elements lay typically 10% from the measured ones, and within 25% four times in five, though small ones can be far off."}, "notes": ["The gradients are for atoms at rest. Vzz is the tensor's principal value of largest size. A coupling is the size of eQVzz/h, for the isotope's tabulated quadrupole moment Q (Stone, IAEA, INDC(NDS)-0833, 2021).", "Spin–orbit coupling is left out, which can move the gradients at and beside W. In our tests it moved some heavy elements' by next to nothing, and Bi's in Bi₂Se₃ by over half.", "The remaining notes are on the crystal's structure and ground state.", "r²SCAN puts the magnetic metals Cr, Fe and Co too low in energy beside many of their compounds, so one that has been made can seem unstable, most of all where that element is among its competing phases."], "structure": {"cell": {"a": 6.885}, "sites": [["Sc", "4a", 0, 0, 0], ["W", "4c", 0.25, 0.25, 0.25], ["Cr", "16e", 0.6247, 0.6247, 0.6247]], "relaxed_in": "r²SCAN", "starting_structure": "a calculated one from the Alexandria database"}, "values": {"sites": {"Sc": {"Vzz_1e21_V_per_m2": 0.0}, "W": {"Vzz_1e21_V_per_m2": 0.0}, "Cr": {"Vzz_1e21_V_per_m2": -2.13, "asymmetry": 0.0, "Vzz_axis": "along ⟨111⟩", "isotope": "53Cr", "quadrupole_coupling_size_MHz": 7.72, "highest_NQR_line_MHz": 3.86}}}, "ground_state": {"method": "r²SCAN", "program": "dft", "energy_above_hull_meV_per_atom": 244, "magnetic_order": "none"}, "notes_on_the_results": {"notes": ["Among the atoms of Cr, Vzz lies along 4 different directions.", "By Löwdin's projections, Cr's d orbitals hold 5.26 electrons, and dxy + dx²−y² − (dxz + dyz)/2 − dz² is −0.06, with z along the axis of Vzz. These counts move charge from anions to cations, so they compare only between sites with like neighbours, and to about 0.03 electron. A positive imbalance makes Vzz more positive, but uneven p orbitals, which aren't counted, often outweigh it."]}, "run_times": {"this_property": ["r²SCAN single point with electric field gradients, 2 runs (6 atoms): 14 s (13×13×13 k-mesh) and 23 s (17×17×17 k-mesh) on 4 vCPUs (AMD EPYC).", "r²SCAN single point (6 atoms, 10×10×10 k-mesh): 11 s on 4 vCPUs (AMD EPYC).", "Together these used 3.2 vCPU-minutes."]}}